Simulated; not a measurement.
{"formula": "LaVON", "space_group": "P4/nmm", "property": "electric field gradients and quadrupole couplings", "method": {"name": "r²SCAN", "program": "dft", "known_error": "In our tests on 74 crystals, 83 quadrupole couplings of various elements lay typically 10% from the measured ones, and within 25% four times in five, though small ones can be far off."}, "notes": ["The gradients are for atoms at rest. Vzz is the tensor's principal value of largest size. A coupling is the size of eQVzz/h, for the isotope's tabulated quadrupole moment Q (Stone, IAEA, INDC(NDS)-0833, 2021)."], "caution": "Some of these results are doubtful; see the notes after them.", "structure": {"origin_choice": 2, "cell": {"a": 3.916, "c": 8.622}, "sites": [["La", "2c", 0.25, 0.25, 0.3501], ["V", "2a", 0.75, 0.25, 0], ["O", "2b", 0.75, 0.25, 0.5], ["N", "2c", 0.25, 0.25, 1.0449]], "relaxed_in": "r²SCAN", "starting_structure": "a calculated one from the Open Quantum Materials Database"}, "values": {"sites": {"La": {"Vzz_1e21_V_per_m2": -14.1, "asymmetry": 0.0, "isotope": "139La", "quadrupole_coupling_size_MHz": 70.3, "highest_NQR_line_MHz": 15.1}, "V": {"Vzz_1e21_V_per_m2": 9.96, "asymmetry": 0.0, "Vzz_axis": "along c", "isotope": "51V", "quadrupole_coupling_size_MHz": 12.5, "highest_NQR_line_MHz": 2.68}, "O": {"Vzz_1e21_V_per_m2": 1.49, "asymmetry": 0.0, "isotope": "17O", "quadrupole_coupling_size_MHz": 0.923, "highest_NQR_line_MHz": 0.277}, "N": {"Vzz_1e21_V_per_m2": 2.0, "asymmetry": 0.0, "isotope": "14N", "quadrupole_coupling_size_MHz": 0.987, "highest_NQR_line_MHz": 0.74}}}, "ground_state": {"method": "r²SCAN", "program": "dft", "energy_above_hull_meV_per_atom": 214, "magnetic_order": "none"}, "notes_on_the_results": {"notes": ["By Löwdin's projections, V's d orbitals hold 3.78 electrons, and dxy + dx²−y² − (dxz + dyz)/2 − dz² is −0.39, with z along the axis of Vzz. These counts move charge from anions to cations, so they compare only between sites with like neighbours, and to about 0.03 electron. A positive imbalance makes Vzz more positive, but uneven p orbitals, which aren't counted, often outweigh it.", "At La, O and N, a coarser mesh of k-points may change the gradient by up to a quarter, or by 0.04 × 10²¹ V/m² where it is small.", "The remaining notes are on the crystal's structure and ground state.", "The crystal's relaxation moved far from the starting structure."]}, "run_times": {"this_property": ["r²SCAN single point with electric field gradients (8 atoms, 3,072 k-points): 16 s on 16 vCPUs (Intel Xeon).", "r²SCAN single point with electric field gradients (8 atoms, 1,440 k-points): 16 s on 4 vCPUs (AMD EPYC).", "r²SCAN single point (8 atoms, 648 k-points): 11 s on 4 vCPUs (AMD EPYC).", "Together these used 6.1 vCPU-minutes."]}}